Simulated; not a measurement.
{"material": "I4₁/amd ZrSiO₄(110) on P6₃mc MoN(11-20)", "what": "A dielectric film's permittivity, and the inverse capacitance of its ideal interface, calculated in r²SCAN+rVV10", "check_against_measurements": "The interface capacitance from this method failed its check against measurements, so it is only an ideal, abrupt interface's and shouldn't be taken for a real device's. On six measured capacitors it did worse than guessing, being about 60 m²/F too low for two of amorphous Al₂O₃, for which sapphire stood in, and from 7 too low to 9 too high for the others. The permittivities were far better than guessing, but also missed the bars that were set beforehand: the static one through a few crystals with soft modes, and the electronic one narrowly.", "cell": {"method": "Both lattices are from r²SCAN+rVV10 in VASP, and the electrode is strained to fit the film. This is the pair's smallest fit, whose faces needn't be those that would grow. The learned potential PET-MAD, with D3's dispersion, relaxed 30 placings and chose the endings and how the two lie. r²SCAN+rVV10 in our DFT code then relaxed the stack to 0.01 eV/Å, within any symmetry that it nearly had, and with the electrode's last 3 Å held where that potential left it. The DFT runs have no spin. It wasn't searched for unstable modes, and nothing tests whether the two would react.", "film": {"bulk_lattice_lengths_A": [6.605, 6.605, 5.99], "atoms": 120, "thickness_between_outer_atoms_A": 22.8, "plane_at_the_interface_before_relaxing": "4 O"}, "electrode": {"bulk_lattice_lengths_A": [5.733, 5.733, 5.637], "atoms": 64, "thickness_between_outer_atoms_A": 10.0, "plane_at_the_interface_before_relaxing": "4 Mo and 4 N", "strain_in_the_plane": "+5.0% and −4.8%"}, "shortest_distance_across": "2.08 Å, from the electrode's Mo to the film's O"}, "definitions": "The permittivity is along the film's normal. For a film of thickness t, 1/C per area is t/(ε ε₀) plus this one interface's inverse capacitance, and a capacitor's other interface adds its own. t counts from where the film would begin if all its atoms had the density of its middle, and each Å by which that plane is moved into the film adds 11.29/ε m²/F. A negative value only means that the film acts thinner than t. The added oxide thickness is the same quantity in Å of SiO₂. The electrode's imperfect screening is included. A small part of that, the Fermi level's rise within its bands, was worked out from its levels outside the program. Here t counts from 1.52 Å above the electrode's highest atom. Our DFT code's own output counts t from the input's dielectric_boundary, midway between the two sides, and lacks that small part, so it prints another value.", "with_relaxed_ions": {"method": "r²SCAN+rVV10, on 5×3 k-points with 0.15 eV of Gaussian smearing. A charged sheet over the film draws in 3×10¹² electrons per cm², and the values come from a straight line through the potential's change in the film. The ions relax in its field, at 0 K, with the film free along its normal and in shear but clamped in its plane. Constant forces cancel those that the first relaxation left.", "program": "Our DFT code (PAW, 500 eV)", "known_error": "The permittivity was a median of 4% from measurements at room temperature, on 39 crystals, but four of the five measured above 30 came out 18 to 110% too high. The inverse capacitance failed its check, and in trials on about 40 stacks a thicker film, a tighter relaxation or an electrode's finer k-mesh moved it by up to 0.8 m²/F, but for one that then fell into another structure.", "errors_from_the_lines_bend_and_any_leak_alone": {"permittivity": 0.03, "inverse_capacitance_m2_per_F": 0.02}, "static_permittivity": 12.4, "inverse_interface_capacitance_m2_per_F": 1.2, "added_oxide_thickness_A": 0.4}, "with_frozen_ions": {"method": "r²SCAN+rVV10, on 5×3 k-points with 0.15 eV of Gaussian smearing. A charged sheet over the film draws in 3×10¹² electrons per cm², and the values come from a straight line through the potential's change in the film. The ions are frozen.", "program": "Our DFT code (PAW, 500 eV)", "known_error": "The permittivity was 5% too high on average, against 36 measured crystals. This inverse capacitance wasn't compared with measurements. A k-mesh twice as fine moved it by up to 0.3 m²/F on ten electrodes. VASP repeated it within 0.5 on five of the six stacks that had a value in both codes.", "errors_from_the_lines_bend_and_any_leak_alone": {"permittivity": 0.002, "inverse_capacitance_m2_per_F": 0.02}, "electronic_permittivity": 3.83, "inverse_interface_capacitance_m2_per_F": 0.1, "added_oxide_thickness_A": 0.0}, "bulk_crystal": {"method": "The dielectric response of the film's bulk crystal in r²SCAN+rVV10, along the film's normal, at 0 K and in a fixed cell", "program": "our DFT code", "known_error": "Against measurements, the electronic value was 5% too high on average (41 crystals). The static one was a median of 5% off (43), but up to 60% too high where a mode is soft, and over three times too high in rutile.", "pressure_at_this_lattice_GPa": -0.2, "static_permittivity": 12.5, "electronic_permittivity": 3.83}, "structure": {"about": "As relaxed above. The first 120 atoms are the film's.", "cell_in_the_plane_A": [[5.548, 0.0], [0.918, 10.084]], "symbols": "O O Zr Si O O O O Zr Si O O O O Zr Si O O O O Zr Si O O O O Zr Si O O O O Zr Si O O O O Zr Si O O O O Zr Si O O O O Zr Si O O O O Zr Si O O O O Zr Si O O O O Zr Si O O O O Zr Si O O O O Zr Si O O O O Zr Si O O O O Zr Si O O O O Zr Si O O O O Zr Si O O O O Zr Si O O O O Zr Si O O Mo Mo Mo Mo N N N N Mo Mo N N N N Mo Mo Mo Mo Mo Mo N N N N Mo Mo N N N N Mo Mo Mo Mo Mo Mo N N N N Mo Mo N N N N Mo Mo Mo Mo Mo Mo N N N N Mo Mo N N N N Mo Mo", "positions_A": "5.94 3.55 40.66; 3.07 1.36 40.66; 4.50 2.46 39.64; 0.57 4.98 39.87; 4.77 4.68 38.93; 4.24 0.23 38.93; 3.05 2.88 38.23; 0.41 2.03 38.23; 3.35 4.98 37.41; 1.73 2.46 37.38; 1.59 3.82 36.52; 1.87 1.09 36.52; 4.64 1.09 35.93; 4.36 3.82 35.93; 0.57 4.98 35.06; 4.50 2.46 35.06; 3.20 2.02 34.20; 5.81 2.89 34.20; 1.42 0.37 33.59; 2.04 4.54 33.59; 1.73 2.46 32.73; 3.35 4.98 32.72; 5.52 1.30 31.86; 3.49 3.61 31.86; 0.72 3.61 31.25; 2.74 1.30 31.25; 4.50 2.45 30.39; 0.57 4.98 30.39; 4.82 4.54 29.53; 4.19 0.37 29.53; 3.03 2.89 28.92; 0.43 2.01 28.92; 3.34 4.98 28.06; 1.73 2.45 28.05; 1.58 3.82 27.20; 1.88 1.08 27.19; 4.65 1.08 26.58; 4.35 3.82 26.58; 2.89 -0.07 25.72; 4.50 2.45 25.73; 3.20 2.01 24.87; 5.81 2.89 24.87; 1.41 0.36 24.26; 2.05 4.55 24.26; 1.73 2.45 23.40; 3.34 4.98 23.39; 5.51 1.30 22.54; 3.49 3.61 22.54; 0.74 3.62 21.94; 2.71 1.28 21.94; 4.50 2.46 21.08; 0.60 4.97 21.06; 4.84 4.51 20.23; 4.17 0.40 20.24; 3.07 2.81 19.57; 0.38 2.10 19.57; 5.56 -0.07 18.81; 1.72 2.46 18.69; 1.76 3.91 17.92; 1.68 0.98 17.97; 3.62 8.59 40.66; 0.76 6.41 40.66; 2.19 7.50 39.64; 3.81 10.02 39.87; 2.46 9.72 38.93; 1.92 5.28 38.93; 6.29 7.92 38.23; 3.64 7.08 38.23; 5.66 -0.06 37.41; 4.96 7.50 37.38; 4.82 8.86 36.52; 5.11 6.14 36.52; 2.33 6.13 35.93; 2.05 8.86 35.93; 3.81 10.02 35.06; 2.19 7.50 35.06; 0.89 7.06 34.20; 3.49 7.93 34.20; 4.65 5.41 33.59; 5.28 9.58 33.59; 4.96 7.50 32.73; 1.03 10.02 32.72; 3.20 6.34 31.86; 1.18 8.65 31.86; 3.95 8.65 31.25; 5.97 6.34 31.25; 2.19 7.50 30.39; 3.81 10.02 30.39; 2.50 9.58 29.53; 1.88 5.41 29.53; 6.27 7.93 28.92; 3.66 7.06 28.92; 1.03 10.02 28.06; 4.96 7.50 28.06; 4.82 8.86 27.19; 5.11 6.13 27.19; 2.33 6.13 26.58; 2.05 8.86 26.58; 6.12 4.98 25.72; 2.19 7.49 25.72; 0.89 7.06 24.86; 3.49 7.93 24.86; 4.65 5.42 24.24; 5.27 9.57 24.23; 4.97 7.49 23.38; 1.03 10.00 23.38; 3.20 6.34 22.51; 1.18 8.64 22.50; 3.95 8.63 21.88; 5.98 6.36 21.89; 2.19 7.48 21.00; 3.77 10.01 21.07; 2.48 9.55 20.20; 1.89 5.43 20.19; 6.30 7.91 19.44; 3.65 7.05 19.44; 3.44 4.95 18.78; 4.97 7.49 18.54; 4.76 8.98 17.90; 5.19 6.03 17.81; 4.78 7.66 6.28; 2.00 7.42 6.24; 1.54 2.56 6.26; 4.31 2.54 6.36; 2.99 4.07 6.04; 5.60 1.08 6.00; 3.47 9.12 6.12; 6.09 6.03 6.00; 4.64 5.05 7.02; 1.33 0.11 7.22; 0.79 8.48 7.43; 3.45 6.68 7.52; 5.80 3.44 7.56; 2.87 1.66 7.52; 4.95 10.01 7.58; 1.81 5.11 7.53; 4.34 2.57 8.94; 1.50 2.43 8.97; 1.97 7.43 8.87; 4.80 7.68 8.97; 3.39 9.27 8.90; 5.89 5.89 8.87; 3.02 4.16 8.97; 5.55 0.80 8.91; 4.99 9.99 10.23; 1.78 5.19 10.26; 5.83 3.36 10.38; 2.94 1.72 10.40; 0.76 8.41 10.38; 3.40 6.77 10.36; 4.49 4.92 10.43; 1.35 0.18 10.44; 4.80 7.69 11.88; 1.96 7.42 11.79; 1.51 2.39 11.82; 4.35 2.69 11.89; 2.95 4.24 11.81; 5.41 0.85 11.80; 3.49 9.24 11.79; 5.96 5.87 11.78; 4.53 4.99 13.17; 1.34 0.16 13.17; 6.33 8.42 13.22; 3.36 6.78 13.25; 0.34 3.42 13.25; 2.92 1.68 13.23; 5.00 9.99 13.33; 1.80 5.23 13.30; 4.35 2.63 14.61; 1.57 2.52 14.77; 2.02 7.40 14.79; 4.85 7.72 14.66; 3.41 9.24 14.73; 5.95 5.94 14.75; 3.01 4.21 14.67; 5.52 0.85 14.67; 5.13 10.01 15.96; 1.70 4.96 16.03; 5.75 3.45 15.96; 3.03 1.65 15.95; 0.88 8.51 15.92; 3.30 6.63 16.00; 4.46 4.97 16.00; 1.46 0.34 16.00"}, "run_times": ["structure search with the learned potential PET-MAD and D3 (184 atoms): 489 s on 16 vCPUs (Intel Xeon).", "r²SCAN+rVV10 relaxation of the stack in our DFT code (184 atoms): 439 s on 32 vCPUs (AMD EPYC).", "r²SCAN+rVV10 gating of the stack with frozen ions in our DFT code (184 atoms): 350 s on 32 vCPUs (AMD EPYC).", "r²SCAN+rVV10 gating of the stack with relaxed ions in our DFT code (184 atoms): 2,356 s on 60 vCPUs (Intel Xeon).", "r²SCAN+rVV10 dielectric response of the bulk crystal in our DFT code (12 atoms): 70 s on 16 vCPUs (Intel Xeon)."]}